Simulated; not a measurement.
{"formula": "La2RhGa2", "space_group": "C2/m", "property": "optical response and colour of a metal", "method": {"name": "r²SCAN", "program": "dft", "known_error": "In our tests on 21 metals, its reflectance near 633 nm missed the measured one by 4 percentage points in the median, but by 19 to 28 in copper, TiN and AuAl₂, and in an earlier test by 38 in VN."}, "notes": ["The spectrum is that of independent particles, without local fields or spin–orbit coupling. The free electrons' damping isn't calculated, but taken as 0.1 eV. The transitions between bands are smeared by 0.1 eV, and their lifetimes, which would smooth peaks and dips, are left out.", "A reflectance is a flat surface's at normal incidence, and the colour is that of its mirror reflection in daylight. They and ε are means over polarisations. The film is free-standing and has that mean ε, and the sunlight is AM1.5G. The sphere is far smaller than the wavelength, and a value for a range is a mean over photon energy.", "r²SCAN misplaces the f levels of La, so the transitions from or to them are unreliable.", "The lowest plasmon is taken as the first energy at which ε₁ rises through zero with an ε₂ under 2, or under 5 if that zero is sharp. The strongest peak of energy loss can lie far higher. Over 8 eV ε₁ often grazes zero, so the plasmon can be many eV wide, and another zero could have counted. Its energy hasn't been tested against measurement."], "structure": {"cell": {"a": 10.837, "b": 4.594, "c": 10.594, "beta": 117.21}, "sites": [["La", "4i", 0.0812, 0, 0.3835], ["La", "4i", 0.3255, 0, 0.8223], ["Rh", "4i", 0.3459, 0, 0.1166], ["Ga", "4i", 0.091, 0, 0.9409], ["Ga", "4i", 0.3805, 0, 0.3812]], "relaxed_in": "r²SCAN", "starting_structure": "a calculated one from the Alexandria database"}, "values": {"unscreened_plasma_energy_of_free_electrons_eV": 2.38, "least_unscreened_plasma_energy_over_polarisations_eV": 2.02, "polarisation_of_plasmon_and_onset": "in the direction in which the crystal conducts best", "lowest_plasmon_eV": 12.51, "interband_onset_eV": null, "reflectance_percent": {"450 nm": 53, "550 nm": 55, "633 nm": 55, "650 nm": 55}, "permittivity_at_633_nm": {"ε1": -0.6, "ε2": 21}, "interband_ε2": {"0.5 eV": 56, "0.75 eV": 47, "1 eV": 40, "1.25 eV": 29, "1.5 eV": 24, "2 eV": 21, "3 eV": 12, "5 eV": 7.2}, "plasmonic_quality_−ε1/ε2_at_633_nm": 0.03, "colour_CIELAB": {"L*": 79, "a*": 0, "b*": 2, "C*": 2}, "sunlight_absorbed_by_an_opaque_piece_percent": 43, "daylight_through_a_10_nm_film_percent": 23, "width_of_hyperbolic_range_eV": 0.0, "absorption_of_a_small_sphere_in_water_um2_per_um3": {"400 to 700 nm": 16, "700 to 1350 nm": 5.1}, "mean_interband_ε2_from_800_to_2500_nm": 38}, "ground_state": {"method": "r²SCAN", "program": "dft", "energy_above_hull_meV_per_atom": 63, "magnetic_order": "none"}, "notes_on_the_results": {"notes": ["The free electrons' plasma energy is 2.38 eV (2.8 at 16° from a, 2.3 along b and 2.0 at 11° from c). The plasmon is given for light polarised in the direction in which the crystal conducts best. That polarisation's ε₁ first rises through zero at 0.63 eV, but with an ε₂ of 35 that is too damped to count as a plasmon. The lowest zero that is sharp, or has little loss, is the plasmon at 12.51 eV.", "For light polarised in the direction in which the crystal conducts best, the ε₂ of the transitions between bands is already over 1 at 0.3 eV, the lowest energy that is looked at, so no onset is given. A clear window, in which it stays under 1 just above the plasmon, is looked for only where the plasmon lies under 5 eV.", "At 633 nm, by axis, ε is −3.5 + 23i along b, 0.41 + 21i at 13° from c and 1.3 + 18i at 40° from a. Depending on the polarisation, the reflectance runs from 51 to 59%, a contrast of 8 points.", "The absorption of a small sphere of it in water has no strong, clear peak between 0.5 and 5 eV, but rises to 67 μm² per μm³ by 5 eV. The sphere's plasmon needs ε₁ near −3.5 and a small ε₂.", "From 0.84 eV to 2.51 eV, ε₁ is negative for one polarisation and positive for another, and that is the widest of several such stretches. But to count as hyperbolic it has to be larger in size than ε₂ in both, and no such range is 0.05 eV wide. Within that stretch it comes nearest at 0.98 eV, where ε is −13 + 51i at 5° from c and 9.6 + 39i along b."]}, "run_times": {"this_property": ["r²SCAN single point with independent-particle optics (10 atoms, 288 k-points, 144-point k-mesh for the optics, 191 bands, k·p interpolation between the k-points): 29 s on 16 vCPUs (AMD EPYC)."]}}